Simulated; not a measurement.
{"formula": "Y2Ni4GaSn3", "space_group": "P-4m2", "property": "optical response and colour of a metal", "method": {"name": "r²SCAN", "program": "dft", "known_error": "In our tests on 21 metals, its reflectance near 633 nm missed the measured one by 4 percentage points in the median, but by 19 to 28 in copper, TiN and AuAl₂, and in an earlier test by 38 in VN."}, "notes": ["The spectrum is that of independent particles, without local fields or spin–orbit coupling. The free electrons' damping isn't calculated, but taken as 0.1 eV. The transitions between bands are smeared by 0.1 eV, and their lifetimes, which would smooth peaks and dips, are left out.", "A reflectance is a flat surface's at normal incidence, and the colour is that of its mirror reflection in daylight. They and ε are means over polarisations. The film is free-standing and has that mean ε, and the sunlight is AM1.5G. The sphere is far smaller than the wavelength, and a value for a range is a mean over photon energy. The dip is the lowest clear local minimum from 390 to 750 nm, and its place is only rough.", "The lowest plasmon is taken as the first energy at which ε₁ rises through zero with an ε₂ under 2, or under 5 if that zero is sharp. The strongest peak of energy loss can lie far higher. Over 8 eV ε₁ often grazes zero, so the plasmon can be many eV wide, and another zero could have counted. Its energy hasn't been tested against measurement."], "values": {"unscreened_plasma_energy_of_free_electrons_eV": 4.49, "least_unscreened_plasma_energy_over_polarisations_eV": 3.53, "polarisation_of_plasmon_and_onset": "across c", "lowest_plasmon_eV": 14.82, "interband_onset_eV": null, "reflectance_percent": {"450 nm": 40, "550 nm": 44, "633 nm": 51, "650 nm": 52}, "permittivity_at_633_nm": {"ε1": -2.7, "ε2": 12}, "dip_in_reflectance": {"wavelength_nm": 400, "reflectance_percent": 37}, "interband_ε2": {"0.5 eV": 68, "0.75 eV": 39, "1 eV": 22, "1.25 eV": 15, "1.5 eV": 14, "2 eV": 11, "3 eV": 9.5, "5 eV": 8.7}, "plasmonic_quality_−ε1/ε2_at_633_nm": 0.23, "colour_CIELAB": {"L*": 73, "a*": 3, "b*": 6, "C*": 7}, "sunlight_absorbed_by_an_opaque_piece_percent": 42, "daylight_through_a_10_nm_film_percent": 38, "width_of_hyperbolic_range_eV": 0.0, "absorption_of_a_small_sphere_in_water_um2_per_um3": {"400 to 700 nm": 21, "700 to 1350 nm": 7.6}, "mean_interband_ε2_from_800_to_2500_nm": 28}, "structure": {"cell": {"a": 4.233, "c": 10.212}, "sites": [["Y", "2g", 0, 0.5, 0.2523], ["Ni", "1a", 0, 0, 0], ["Ni", "1b", 0.5, 0.5, 0], ["Ni", "2g", 0, 0.5, 0.6264], ["Ga", "1c", 0.5, 0.5, 0.5], ["Sn", "1d", 0, 0, 0.5], ["Sn", "2g", 0, 0.5, 0.8676]], "relaxed_in": "r²SCAN", "starting_structure": "a guess, made by putting other elements into a known structure and scaling its cell"}, "ground_state": {"method": "r²SCAN", "program": "dft", "energy_above_hull_meV_per_atom": 24, "magnetic_order": "none"}, "notes_on_the_results": {"notes": ["The free electrons' plasma energy is 4.49 eV (4.9 across c and 3.5 along c). The plasmon is given for light polarised across c, where the crystal conducts best. That polarisation's ε₁ first rises through zero at 2.63 eV, but with an ε₂ of 9.7 that is too damped to count as a plasmon. The lowest zero that is sharp, or has little loss, is the plasmon at 14.82 eV.", "For light polarised across c, the ε₂ of the transitions between bands is already over 1 at 0.3 eV, the lowest energy that is looked at, so no onset is given. A clear window, in which it stays under 1 just above the plasmon, is looked for only where the plasmon lies under 5 eV.", "The absorption of a small sphere of it in water has no strong, clear peak between 0.5 and 5 eV, but rises to 54 μm² per μm³ by 5 eV. The sphere's plasmon needs ε₁ near −3.5 and a small ε₂.", "From 3.99 eV to 4.87 eV, ε₁ is negative for one polarisation and positive for another, and that is the widest of several such stretches. But to count as hyperbolic it has to be larger in size than ε₂ in both, and no such range is 0.05 eV wide. Within that stretch it comes nearest at 4.36 eV, where ε is 0.57 + 9.4i across c and −1.3 + 8.9i along c."]}, "run_times": {"this_property": ["r²SCAN single point with independent-particle optics (10 atoms, 300 k-points, 75-point k-mesh for the optics, 162 bands, k·p interpolation between the k-points): 3.1 min on 4 vCPUs (Intel Xeon)."]}}